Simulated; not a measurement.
{"formula": "Cr3CoIr12", "space_group": "P4/mmm", "property": "magnetocrystalline anisotropy and orbital moments", "method": {"name": "r²SCAN with spin–orbit coupling, in the projected form, by second variation, summed by tetrahedra", "program": "dft", "known_error": "On 20 ferromagnetic metals in our tests, given their measured structures and orders, it had the measured easy direction for 16 and the anisotropy constant within a factor of two for 10, but another order can reverse its sign. r²SCAN has no unique form for spins that can tilt. On 60 random magnets with small cells, in the DFT code but with smearing, older PAW data and coarser k-meshes, the spin–orbit part in its multicollinear form, which we trust less, differed from the projected form's by a median of 21%, and had the other sign for 6. In the projected form, second variation came within 10% of self-consistent runs for 56 of the 58 of those that had both."}, "notes": ["With so heavy an element, second variation can be a third off a self-consistent result.", "The anisotropy is for 0 K, and includes the dipolar energy. We haven't tested the orbital moments against measurements.", "The remaining notes are on the crystal's structure and ground state.", "r²SCAN puts the magnetic metals Cr, Fe and Co too low in energy beside many of their compounds, so one that has been made can seem unstable, most of all where that element is among its competing phases.", "r²SCAN can give a metal moments that are too large, or that the real one lacks, and can choose the wrong order."], "values": {"anisotropy_constant_MJ_per_m3": -4.97, "anisotropy_energy_meV_per_magnetic_atom": -1.7, "easy_plane_at_right_angles_to": "c", "direction_is_clear_of_the_k_point_error": true, "spin_magnetisation_T": 0.08, "orbital_moments_μB": {"spins along c": {"Cr1": 0.044, "Cr2": 0.053, "Co": 0.087, "Ir1": 0.094, "Ir2": 0.035, "Ir3": 0.084, "Ir4": 0.076, "Ir5": 0.063}, "spins along [110]": {"Cr1": 0.053, "Cr2": 0.049, "Co": 0.092, "Ir1": 0.077, "Ir2": 0.035, "Ir3": 0.069, "Ir4": 0.086, "Ir5": 0.061}}}, "structure": {"cell": {"a": 3.8, "c": 15.207}, "sites": [["Cr", "1a", 0, 0, 0], ["Cr", "2g", 0, 0, 0.2505], ["Co", "1b", 0, 0, 0.5], ["Ir", "1c", 0.5, 0.5, 0], ["Ir", "1d", 0.5, 0.5, 0.5], ["Ir", "2h", 0.5, 0.5, 0.2506], ["Ir", "4i", 0, 0.5, 0.1253], ["Ir", "4i", 0, 0.5, 0.3753]], "relaxed_in": "r²SCAN", "starting_structure": "a calculated one from the Alexandria database"}, "ground_state": {"method": "r²SCAN", "program": "dft", "energy_above_hull_meV_per_atom": 18, "magnetic_order": "ferrimagnetic"}, "notes_on_the_results": {"notes": ["In the calculated order, spins are opposed in all of the Co–Cr2 pairs at 3.79 Å and in none of the Co–Co pairs at 3.80 Å. An element's sites are numbered as they come in the structure. The real crystal's pattern can be another.", "Spin–orbit coupling is added to the collinear state by second variation. In r²SCAN the spin moments within atomic spheres are Cr1 2.36, Cr2 2.33, Co −1.92, Ir1 −0.31, Ir2 −0.32, Ir3 −0.27, Ir4 −0.31, Ir5 −0.33 μB. The magnetic atoms are taken to be those of Cr1, Cr2 and Co.", "The spins lie in the plane at right angles to c. Along c they cost 1.70 meV per magnetic atom more, so K = −4.97 MJ/m³, to within about 0.22 from the k-points and how they are summed.", "In meV per magnetic atom, the energy along [110] less that along c is made of −1.63 from spin–orbit coupling in second variation with smearing, −0.05 from removing the smearing and −0.02 from the dipolar fields between the atoms (without a sample's shape). Half the change in each element's spin–orbit energy is Cr −0.04, Co +0.11, Ir −1.43. That splits what two elements cause together equally between them, and would add up to the first part if second order were exact.", "Orbital moments are means over a site's atoms, projected on orthogonalised (Löwdin) atomic orbitals, in second variation, and positive where parallel to the atom's spin.", "The anisotropy field 2|K|/M would be 147.3 T, but no field, magnetic hardness or energy product is given as a value where μ₀M is under 0.2 T.", "The dipolar part is summed over the spin density of the run without spin–orbit coupling. It leaves out each atom's field on itself, taking an atom to be all the points that lie nearest to it.", "In its projected form, r²SCAN sees the spin density only along the direction that is being tested, so a tilt of the spins away from that direction has no exchange field.", "The finest k-mesh has 1,600 points. The directions' energies are summed on it by tetrahedra, which have no smearing but converge more slowly with the k-mesh. The density, the spin and orbital moments and the elements' shares have a Gaussian smearing of 0.1 eV. The PAW data and the cutoff, of 627 eV, are the defaults of the DFT code."]}, "run_times": {"this_property": ["r²SCAN single point (16 atoms, 200 k-points, spin-polarised): 69 s on 8 vCPUs (Intel Xeon).", "NumPy and SciPy, dipolar sum over the spin density: 12 s on 8 vCPUs (Intel Xeon).", "r²SCAN single point with force-theorem magnetic anisotropy, continued from the converged state (16 atoms, 200 k-points, 1,600-point k-mesh for the non-self-consistent bands, spin-polarised): 11 min on 8 vCPUs (Intel Xeon).", "Together these used 1.7 vCPU-hours."]}}